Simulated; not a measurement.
{"formula": "ErVF6", "space_group": "Fm-3m", "property": "band gap", "method": {"name": "HSE06, without phonons or spin–orbit coupling", "program": "our DFT code", "known_error": "In our tests on 44 magnetic insulators of 3d metals, HSE06 missed the measured gap, mostly an edge of absorption, by 0.7 eV on average, and was usually too wide."}, "notes": ["The least direct gap is taken within one spin.", "Real 4f levels can lie within the gap, and absorb light below it.", "Excitations within a partly filled d shell can absorb light far below this gap.", "The remaining notes are on the crystal's structure and ground state.", "Er is calculated as trivalent, with its 4f electrons held in the core, so their moment and levels are left out. Its PAW file is pslibrary's, regenerated with an added f projector that was set by agreement with VASP.", "r²SCAN+U can choose the wrong magnetic order, or give one to a crystal that really has none."], "caution": "The crystal's structure or ground state is in some doubt; see the notes after the results.", "values": {"band_gap_eV": 3.53, "gap_type": "indirect", "valence_top_at": "X", "conduction_bottom_at": "Γ", "least_direct_gap_eV": 3.72, "least_direct_gap_at": "X", "sizes_of_the_largest_moments_within_atomic_spheres_μB": {"V": 1.55}}, "structure": {"cell": {"a": 8.16}, "sites": [["Er", "4a", 0, 0, 0], ["V", "4b", 0.5, 0.5, 0.5], ["F", "24e", 0.2623, 0, 0]], "relaxed_in": "r²SCAN+U (U = 1 eV on V)", "starting_structure": "a calculated one from the Open Quantum Materials Database"}, "ground_state": {"method": "r²SCAN+U", "program": "our DFT code", "energy_above_hull_meV_per_atom": 52, "band_gap_eV": 1.72, "magnetic_order_without_4f_moments": "ferromagnetic", "kind_of_order_is_decided_in_this_method": false}, "notes_on_the_results": {"notes": ["Both edges belong to the majority spin.", "The remaining notes are on the crystal's structure and ground state.", "The magnetic order is undecided, since the lowest states are too close to rank with confidence.", "The gap depends on the order: in r²SCAN+U and on the same k-points, another state, with opposed spins and no net moment, has a gap that is 0.12 eV wider."]}, "run_times": {"this_property": ["Our DFT code, HSE06 single point (8 atoms, 4×4×4 k-mesh, spin-polarised): 33 s on 16 vCPUs (AMD EPYC)."]}}